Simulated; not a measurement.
{"title": "On bare MgO(100), one Mg atom takes 1 OCH₃", "sort": "removal by an acid", "process": "A model of a step in thermal atomic layer etching. Materials and reagents are varied systematically, so this pair needn't be a known or workable etch.", "surface": "bare MgO(100). The reacting atom is one of the top Mg atoms, chosen for its low coordination. It starts with 5 O as neighbours.", "notation": "Each energy is that of its equation's right side less the left, so it's negative where energy is released. What isn't in square brackets is a gas.", "series": [{"series": "On oxides, a metal atom takes 1 OCH₃", "what_changes": "the surface", "here": "bare MgO(100)"}, {"series": "On the (100) face of a rock-salt oxide, a metal atom takes 1 OCH₃", "what_changes": "the compound", "here": "MgO"}, {"series": "On bare MgO(100), one Mg atom takes 1 of an anionic ligand", "what_changes": "the ligand", "here": "OCH₃"}, {"series": "On bare MgO(100), one Mg atom takes one OCH₃ after another", "what_changes": "their number", "here": 1}], "method": {"slab": "The slab was cut from the bulk crystal, with 3 planes, of which the lowest is held. Its back is bare and relaxed. For this record DFT relaxed all but the 32 held atoms of the slab's 96 (Mg₄₈O₄₈), in a periodic cell of 11.87 by 11.87 Å at 90° (1.41 nm²) that is 25 Å high.", "dft": "Plane-wave PAW DFT in our DFT code, with a cutoff of 570 eV (around which the plane waves fade out), the Γ point alone, Gaussian smearing of 0.02 eV and a dipole correction. Each gas is one molecule in a box, at the same cutoff. Structures were converged on r²SCAN+rVV10's own forces, to 0.03 eV/Å unless a doubt says otherwise, by our optimiser, in which a learned potential only chooses the next point. Each energy is then a single point with a search for lower electronic states, magnetic ones included. The values in HSE06-D3(BJ), rev-vdW-DF2, RPBE and ωB97M-V are such single points on r²SCAN+rVV10's structures, and not those methods' own minima or saddles. RPBE has no dispersion term, so can put a state that dispersion binds, as it does a large adsorbed molecule, far too high.", "search": "Each changed surface was searched with the potential PET-MAD-S 1.6, learned from r²SCAN without spin, with D3(BJ) added, in 432 relaxations from random starts, short hot dynamics, ligands placed anew, hops of anions and hops of protons. Only forms in which every ligand is whole and bonded to the reacting atom, and no other metal atom has moved by over 1.6 Å, were counted. Those counts include a deeper search, from new starts and with more moves of anions, for the surface with 1 OCH₃ on its Mg atom and 1 H on its O atoms. Molecules' shapes and spins were searched with the learned potential OrbMol-v2. DFT relaxed the lowest one or few of each, and its own lowest is given. A lower form may exist."}, "known_errors": ["This sort missed our check against whether acetylacetone etches oxide powders continuously, a little or not at all, which tests only an order. Over 9 cases, the energy of an atom's whole removal from one flat face in r²SCAN+rVV10 put 7 of 20 like pairs (35%) in the measured order, where the mark was 75% and chance gives 50%. So these energies alone don't tell which oxides an acid etches. No other acid was tested. Split afterwards, 4 of 6 pairs of one valence were right, but only 3 of the other 14. The likely reason is that these energies lack the entropy of the gas that is used up, and so favour a metal that takes more ligands.", "A search with twice the effort and another seed led DFT to a form of one of the changed surfaces over 0.1 eV lower in 11 of 46 repeated cases (by up to 1.33 eV). Those repeats were made without any deeper search. On halides, slabs with 1.5 to 2.1 times the atoms changed 12 cases' energies by 0.076 eV on average (2.1% of their mean size), and by at most 0.22. VASP, on the same structures and where it found the same total moments, changed 26 cases' energies by 0.035 eV on average (1.3% of their mean size), and by at most 0.18. A finer k-mesh changed 24 cases' energies by 0.007 eV on average (0.2% of their mean size), and by at most 0.08.", "With two or more ligands on the atom, one search alone can miss a far lower form. ", "Molecules and crystals passed our check of the changes between like cases, against measured or tabulated enthalpies, which include the vibrations that these energies lack. r²SCAN+rVV10's mean errors, with their shares of the enthalpies' mean size, were 0.17 eV (5%) for 19 sublimations of halides, 0.10 eV (9%) for 13 gaseous dimers and adducts, 0.31 eV (33%) for 9 gas reactions that each exchange two to four F for Cl (half of it from InF₃ alone) and 0.33 eV (35%) for 4 reactions that form gaseous acetylacetonates. In the first two groups its values mostly lie above the enthalpies. On r²SCAN+rVV10's structures the four shares were 4, 8, 50 and 52% in HSE06-D3(BJ); 11, 10, 39 and 46% in rev-vdW-DF2; 43, 42, 41 and 53% in RPBE; 4, 5, 35 and 24% in ωB97M-V.", "Energies are electronic ones, extrapolated to no smearing, with no zero-point, thermal or entropy terms and no spin–orbit coupling. They hold for this slab and coverage, and the slab's size wasn't varied for this case.", "These are differences between minima. No barrier was calculated, nor any decomposition of the ligands, and each gas is the one written molecule, though some would condense or form larger ones."], "values": [{"quantity": "energy to take up the last ligand from its acid", "definition": "[the starting surface] + CH₃OH → [the surface with 1 OCH₃ on its Mg atom and 1 H on its O atoms]", "eV": {"r²SCAN+rVV10": 0.44, "HSE06-D3(BJ)": 0.44, "rev-vdW-DF2": 0.5, "RPBE": 0.85, "ωB97M-V": 0.48}, "agreement": "The 4 methods with dispersion agree on the sign, and span 0.06 eV, or 14% of r²SCAN+rVV10's value. RPBE, without dispersion, has the same sign as r²SCAN+rVV10."}], "notes": ["In the search for the surface with 1 OCH₃ on its Mg atom and 1 H on its O atoms, the learned potential met a form 1.08 eV below its own lowest, in which a ligand was no longer bonded to the reacting atom, and which DFT didn't calculate. That form was passed over, so the state may be metastable."], "states": {"about": "All of these are r²SCAN+rVV10's, unless a key names another method. An atom's number is its place in the cell, and a bonded neighbour is any atom within about 1.3 times the sum of the covalent radii. A slab's gap and edges are those of the whole thin slab at its k-points, surface states and underside included, so they aren't the material's own. The dipole is the whole cell's, and is positive where its positive end is on top. Numbers differ from state to state. Positions are those of the reacting atom, its ligands and their bonded neighbours, or of the atoms around a vacancy, with the vacuum along +z.", "each": [{"state": "the starting surface", "formula": "Mg₄₈O₄₈", "bonded_neighbours_Å": {"Mg74": "O58 2.08, O90 2.10, O89 2.10, O85 2.10, O86 2.10"}, "bonds_that_tie_it_to_the_surface_Å": {"Mg74": [2.08, 2.1, 2.1, 2.1, 2.1]}, "bader_charges_e": {"Mg74": 1.74}, "gap_eV": {"r²SCAN+rVV10": 4.09, "HSE06-D3(BJ)": 4.89}, "band_edges_from_the_vacuum_eV": {"r²SCAN+rVV10": {"highest_filled": -5.45, "lowest_empty": -1.36}, "HSE06-D3(BJ)": {"highest_filled": -6.1, "lowest_empty": -1.22}}, "dipole_e_Å": 0.0, "positions_Å": "O58 5.91 2.96 8.12; Mg74 5.91 2.96 10.20; O85 4.43 1.48 10.24; O86 4.43 4.44 10.24; O89 7.40 1.48 10.24; O90 7.40 4.44 10.24"}, {"state": "the surface with 1 OCH₃ on its Mg atom and 1 H on its O atoms", "formula": "Mg₄₈CH₄O₄₉", "other_starts_relaxed_by_dft_lie_higher_by_eV": [0.07, 0.13, 0.21], "bonded_neighbours_Å": {"Mg74": "O85 2.14, O86 2.14, O90 2.18, O89 2.18, O97 2.23, O58 2.40", "H102": "O82 0.97"}, "bonds_that_tie_it_to_the_surface_Å": {"Mg74": [2.14, 2.14, 2.18, 2.18, 2.4]}, "ligands'_bonds_to_metal_atoms_Å": ["OCH₃: O97–Mg70 2.07, O97–Mg74 2.23"], "rise_from_its_starting_place_Å": 0.3, "bader_charges_e": {"Mg74": 1.76, "O97": -1.36, "sum over the ligands": -0.91}, "gap_eV": {"r²SCAN+rVV10": 2.95, "HSE06-D3(BJ)": 3.86}, "band_edges_from_the_vacuum_eV": {"r²SCAN+rVV10": {"highest_filled": -4.69, "lowest_empty": -1.74}, "HSE06-D3(BJ)": {"highest_filled": -5.46, "lowest_empty": -1.6}}, "dipole_e_Å": -0.28, "positions_Å": "O58 5.92 2.96 8.11; Mg70 3.16 2.87 10.49; Mg74 5.82 2.96 10.50; O82 1.44 4.47 10.64; O85 4.45 1.36 10.10; O86 4.41 4.53 10.12; O89 7.39 1.47 10.28; O90 7.39 4.45 10.27; O97 4.35 2.99 12.17; C98 4.35 2.00 13.14; H99 3.44 2.00 13.76; H100 4.43 0.97 12.72; H101 5.20 2.11 13.85; H102 1.52 4.46 11.61"}, {"state": "CH₃OH", "formula": "CH₄O", "bonded_neighbours_Å": {"H1": "O2 0.96"}, "bader_charges_e": {"H1": 0.56, "O2": -1.11}}]}, "run_times": ["r²SCAN+rVV10 relaxation in our DFT code, with the learned potential PET-MAD choosing the steps, 5 runs (96 to 102 atoms): 31 to 149 s each on 16 vCPUs (AMD EPYC, Intel Xeon).", "r²SCAN+rVV10 single point in our DFT code, with a search for lower electronic states, 5 runs (96 to 102 atoms): 44 to 240 s each on 16 vCPUs (AMD EPYC, Intel Xeon).", "search for low forms with the learned potential PET-MAD and D3(BJ), 4 runs (97 to 102 atoms): 1,322 to 1,869 s each on 16 vCPUs (AMD EPYC, Intel Xeon).", "search for low forms with the learned potential PET-MAD and D3(BJ) (96 atoms): 1,757 s on 32 vCPUs (AMD EPYC).", "rev-vdW-DF2 single point in our DFT code, with a search for lower electronic states, 2 runs (96 to 102 atoms): 24 to 42 s each on 16 vCPUs (AMD EPYC).", "RPBE single point in our DFT code, with a search for lower electronic states, 2 runs (96 to 102 atoms): 19 to 87 s each on 16 vCPUs (AMD EPYC, Intel Xeon).", "HSE06-D3(BJ) single point in our DFT code, with a search for lower electronic states (96 atoms): 13 s on one H100.", "ωB97M-V single point in our DFT code, with a search for lower electronic states (96 atoms): 21 s on one H200.", "HSE06-D3(BJ) single point in our DFT code, with a search for lower electronic states (102 atoms): 259 s on 16 vCPUs (AMD EPYC).", "ωB97M-V single point in our DFT code, with a search for lower electronic states (102 atoms): 709 s on 16 vCPUs (AMD EPYC).", "search for a molecule's low forms with the learned potential OrbMol-v2 (6 atoms): 9 s on 8 vCPUs (Intel Xeon).", "r²SCAN+rVV10 relaxation of a molecule in our DFT code, with the learned potential OrbMol-v2 choosing the steps (6 atoms): 14 s on 16 vCPUs (AMD EPYC).", "r²SCAN+rVV10 single point of a molecule in our DFT code, with a search for lower electronic states (6 atoms): 38 s on 8 vCPUs (AMD EPYC).", "rev-vdW-DF2 single point of a molecule in our DFT code, with a search for lower electronic states (6 atoms): 20 s on 8 vCPUs (AMD EPYC).", "RPBE single point of a molecule in our DFT code, with a search for lower electronic states (6 atoms): 15 s on 8 vCPUs (AMD EPYC).", "HSE06-D3(BJ) single point of a molecule in our DFT code, with a search for lower electronic states (6 atoms): 24 s on 8 vCPUs (AMD EPYC).", "ωB97M-V single point of a molecule in our DFT code, with a search for lower electronic states (6 atoms): 80 s on 8 vCPUs (AMD EPYC)."]}